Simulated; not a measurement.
{"material": "amorphous Si₇₃Y₂₇ oxynitride with 48% N", "nominal_atomic_percent": {"N": 28.83, "O": 31.23, "Si": 29.15, "Y": 10.78}, "how_its_cells_were_made": "The learned potential PET-MAD-S 1.6 cooled 6 melts of about 99 atoms (starting temperature 3800 to 4300 K) at 84 to 95 K/ps, with its pressure corrected to DFT's, to 45% of their starting temperature, and then to 300 K in a few ps. VASP, in r²SCAN+rVV10 without spin, then relaxed each glass's atoms and volume at 0 K. Springs kept the hot anions from pairing. So fast a quench leaves more disorder than a real glass has, and the composition may really crystallise or unmix.", "cell": "Number 1 of 6. One cell's values scatter about the glass's.", "atoms_in_the_cell": {"N": 29, "O": 31, "Si": 29, "Y": 11}, "structure": {"method": "A learned potential's quench, last relaxed in r²SCAN+rVV10 by our DFT code.", "cubic_cell_side_angstrom": 10.688, "positions_angstrom": {"N": [[10.17, 3.9, 9.11], [8.73, 8.21, 0.33], [10.29, 10.3, 9.64], [6.61, 9.58, 1.74], [1.35, 4.61, 7.19], [3.11, 5.56, 3.89], [5.93, 7.46, 0.2], [7.68, 10.52, 4.37], [1.46, 7.39, 7.98], [7.71, 4.57, 8.25], [0.8, 6.72, 5.27], [5.38, 1.42, 4.74], [8.03, 1.12, 1.88], [1.32, 4.32, 2.05], [7.85, 2.1, 9.47], [9.1, 8.54, 5.82], [6.75, 3.32, 2.69], [5.36, 3.29, 7.98], [4.07, 0.32, 2.41], [8.76, 3.79, 0.89], [9.73, 6.14, 7.24], [1.71, 9.2, 2.77], [10.54, 7.1, 2.29], [9.77, 3.48, 6.36], [0.8, 7.87, 10.6], [2.09, 0.46, 0.28], [0.0, 0.1, 4.51], [9.61, 3.11, 3.45], [1.49, 1.56, 2.7]], "O": [[4.9, 6.54, 5.65], [9.14, 8.4, 8.54], [7.41, 2.57, 5.24], [1.3, 1.81, 6.55], [1.52, 5.33, 9.84], [5.51, 6.56, 3.12], [5.03, 8.38, 8.38], [8.65, 0.57, 6.38], [4.42, 0.82, 9.48], [2.47, 6.94, 1.8], [2.61, 9.87, 8.58], [2.27, 2.91, 9.05], [6.89, 9.99, 9.9], [5.31, 4.21, 4.74], [3.85, 2.38, 0.99], [10.49, 2.0, 0.06], [1.25, 3.48, 4.63], [4.73, 9.39, 4.33], [8.13, 6.5, 2.37], [3.46, 6.84, 9.8], [6.2, 0.22, 6.87], [1.03, 9.87, 6.67], [6.06, 3.84, 10.44], [3.23, 8.6, 6.33], [10.51, 10.53, 1.58], [7.2, 7.18, 7.04], [8.08, 4.98, 5.02], [4.03, 5.01, 1.34], [2.85, 0.43, 5.08], [3.97, 9.2, 0.01], [8.9, 9.05, 2.92]], "Si": [[9.16, 10.11, 5.23], [3.24, 10.49, 9.93], [4.7, 5.72, 4.25], [7.0, 0.85, 5.55], [10.0, 8.69, 9.94], [8.77, 7.58, 7.18], [6.76, 3.39, 9.0], [0.74, 6.24, 6.84], [0.36, 0.48, 0.16], [8.83, 3.54, 4.95], [4.71, 7.92, 9.84], [1.18, 7.97, 1.7], [1.17, 4.03, 8.8], [0.78, 3.34, 6.15], [9.03, 7.76, 1.92], [4.23, 0.26, 4.08], [0.75, 3.1, 3.13], [0.74, 10.63, 2.93], [8.33, 2.76, 2.22], [7.06, 8.77, 0.28], [2.73, 5.3, 2.29], [9.21, 2.87, 10.21], [9.28, 4.53, 7.74], [1.85, 6.95, 9.57], [2.09, 8.89, 7.4], [6.05, 2.89, 4.12], [7.81, 10.34, 2.68], [2.87, 1.27, 1.64], [1.29, 0.42, 5.65]], "Y": [[3.89, 3.88, 10.18], [4.3, 1.56, 7.41], [6.43, 5.34, 1.44], [4.67, 8.61, 2.18], [10.43, 5.28, 0.85], [2.46, 7.67, 4.47], [8.34, 0.12, 8.52], [6.33, 5.11, 6.64], [5.52, 8.57, 6.36], [9.47, 6.72, 4.47], [6.02, 1.09, 0.7]]}}, "density": {"method": "The volume that VASP's r²SCAN+rVV10 gave after the learned potential's quench.", "known_error": "It was 4% from the measured density (root mean square) in 45 oxide glasses and dense films.", "g_per_cm3": 3.66}, "thermal_conductivity": {"method": "Calculated by the harmonic theory of Allen and Feldman, in r²SCAN+rVV10 without spin, by our plane-wave PAW DFT code. That relaxed the cell's atoms again at its volume, to 0.003 eV/Å, and found its force constants by perturbation theory, at 500 eV and Γ. They were interpolated to 4×4×4 wavevectors, with the long-ranged forces of the Born charges. A mode's diffusivity sums its couplings to the others by the heat flux, and we gave that sum's delta function a Gaussian's standard deviation of 1.5 meV, which is four spacings of the lower half of the modes. The modes have Bose–Einstein statistics, and the structure is frozen at every temperature. Anharmonicity, the long free paths of sound waves, any electrons' heat and a film's interfaces are left out.", "known_error": "It usually reads low, and it failed its check on films. For about 55 bulk oxide glasses at room temperature, it gave a median 0.8 of the measured value, and 0.65 to 1.1 for eight in ten. About a quarter of those were measured as diffusivities, which we multiplied by our own heat capacities. For 19 oxide and nitride films the median was 0.8 too, but that range was 0.5 to 1.6, and it predicted the changes between one laboratory's films no better than assuming none. In–Zn and In–Ga–Zn oxides read 0.45 to 0.75, and no oxide of Hf or Zr could be checked. Other temperatures are nearly unchecked, and the cold values can be much lower still, as Si₃N₄'s was at 100 K.", "at_300_k_w_per_m_k": 0.914, "along_x_y_and_z_at_300_k_w_per_m_k": [0.924, 0.914, 0.902], "by_temperature_w_per_m_k": {"100 K": 0.402, "150 K": 0.591, "200 K": 0.731, "250 K": 0.835, "300 K": 0.914, "400 K": 1.02, "500 K": 1.09, "600 K": 1.13}}, "dielectric_response": {"method": "Perturbation theory in r²SCAN+rVV10 by our DFT code, on a shifted 2×2×2 mesh, with the ions' part from the harmonic modes at Γ. One soft mode can dominate that part in a cell.", "known_error": "These weren't themselves checked against measurements. In 356 oxide cells both constants were a median 2% above those of a method in VASP, whose static constant erred by about 25% against measured oxides. That one was 1.6 to 1.8 times too high for five of nine films with much La or Zr, and only 0.4 to 0.6 of the four highest measured constants, those of Nb₂O₅, SrTa₂O₆, LaLuO₃ and a bismuth borate.", "electronic_dielectric_constant": 3.7, "static_dielectric_constant": 11.2, "mean_born_charges_e": {"N": -2.41, "O": -2.09, "Si": 3.25, "Y": 3.67}}, "run_times": ["r²SCAN+rVV10 relaxation, perturbation theory with a field and Allen–Feldman sums in our DFT code (100 atoms): 399 s on 16 vCPUs (AMD EPYC)."]}